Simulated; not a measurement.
{"formula": "Y6InGe2Se3", "space_group": "C2/m", "property": "optical response and colour of a metal", "method": {"name": "r²SCAN+rVV10", "program": "dft", "known_error": "In our tests on 21 metals, its reflectance near 633 nm missed the measured one by 4 percentage points in the median, but by 19 to 28 in copper, TiN and AuAl₂, and in an earlier test by 38 in VN."}, "notes": ["The spectrum is that of independent particles, without local fields or spin–orbit coupling. The free electrons' damping isn't calculated, but taken as 0.1 eV. The transitions between bands are smeared by 0.1 eV, and their lifetimes, which would smooth peaks and dips, are left out.", "A reflectance is a flat surface's at normal incidence, and the colour is that of its mirror reflection in daylight. They and ε are means over polarisations. The film is free-standing and has that mean ε, and the sunlight is AM1.5G. The sphere is far smaller than the wavelength, and a value for a range is a mean over photon energy.", "The lowest plasmon is taken as the first energy at which ε₁ rises through zero with an ε₂ under 2, or under 5 if that zero is sharp. The strongest peak of energy loss can lie far higher. Over 8 eV ε₁ often grazes zero, so the plasmon can be many eV wide, and another zero could have counted. Its energy hasn't been tested against measurement."], "structure": {"cell": {"a": 18.278, "b": 4.102, "c": 8.416, "beta": 105.86}, "sites": [["Y", "4i", 0.1713, 0, 0.571], ["Y", "4i", 0.1706, 0, 0.0907], ["Y", "4i", 0.5006, 0, 0.2628], ["In", "2a", 0, 0, 0], ["Ge", "4i", 0.3355, 0, 0.6727], ["Se", "2c", 0, 0, 0.5], ["Se", "4i", 0.333, 0, 0.1717]], "relaxed_in": "r²SCAN+rVV10", "starting_structure": "a calculated one from the Alexandria database"}, "values": {"unscreened_plasma_energy_of_free_electrons_eV": 2.08, "least_unscreened_plasma_energy_over_polarisations_eV": 1.6, "polarisation_of_plasmon_and_onset": "in the direction in which the crystal conducts best", "lowest_plasmon_eV": 15.39, "interband_onset_eV": null, "reflectance_percent": {"450 nm": 33, "550 nm": 37, "633 nm": 38, "650 nm": 38}, "permittivity_at_633_nm": {"ε1": 3.5, "ε2": 10}, "interband_ε2": {"0.5 eV": 34, "0.75 eV": 23, "1 eV": 19, "1.25 eV": 17, "1.5 eV": 12, "2 eV": 10, "3 eV": 7.5, "5 eV": 6.9}, "colour_CIELAB": {"L*": 67, "a*": 0, "b*": 5, "C*": 5}, "sunlight_absorbed_by_an_opaque_piece_percent": 57, "daylight_through_a_10_nm_film_percent": 42, "width_of_hyperbolic_range_eV": 0.0, "absorption_of_a_small_sphere_in_water_um2_per_um3": {"400 to 700 nm": 19, "700 to 1350 nm": 8.8}, "mean_interband_ε2_from_800_to_2500_nm": 20}, "ground_state": {"method": "r²SCAN+rVV10", "program": "dft", "energy_above_hull_meV_per_atom": 95, "magnetic_order": "none"}, "notes_on_the_results": {"notes": ["The free electrons' plasma energy is 2.08 eV (2.3 at 52° from a, 2.3 along b and 1.6 at 36° from c). The plasmon is given for light polarised in the direction in which the crystal conducts best. That polarisation's ε₁ first rises through zero at 1.69 eV, but with an ε₂ of 9.3 that is too damped to count as a plasmon. The lowest zero that is sharp, or has little loss, is the plasmon at 15.39 eV.", "For light polarised in the direction in which the crystal conducts best, the ε₂ of the transitions between bands is already over 1 at 0.3 eV, the lowest energy that is looked at, so no onset is given. A clear window, in which it stays under 1 just above the plasmon, is looked for only where the plasmon lies under 5 eV.", "At 633 nm, depending on the polarisation, the reflectance runs from 36 to 40%, a contrast of 4 points.", "The absorption of a small sphere of it in water has no strong, clear peak between 0.5 and 5 eV, but rises to 49 μm² per μm³ by 5 eV. The sphere's plasmon needs ε₁ near −3.5 and a small ε₂.", "From 5.88 eV to 7.13 eV, ε₁ is negative for one polarisation and positive for another, and that is the widest of several such stretches. But to count as hyperbolic it has to be larger in size than ε₂ in both, and no such range is 0.05 eV wide. Within that stretch it comes nearest at 6.52 eV, where ε is −1.3 + 6.6i at 48° from a and 1.2 + 6.6i at 32° from c."]}, "run_times": {"this_property": ["r²SCAN+rVV10 single point with independent-particle optics (12 atoms, 225 k-points, 192 bands, k·p interpolation between the k-points): 2.3 min on 16 vCPUs (Intel Xeon)."]}}